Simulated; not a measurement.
{"formula": "Ni15Cu4Ga", "space_group": "P4/mmm", "property": "magnetic ground state among collinear orders", "method": {"name": "r²SCAN", "program": "dft", "known_error": "On metals of V to Ni other than oxides and halides in our tests, it told rightly whether a magnet has a net moment or is an antiferromagnet in 82 of 96, made strong magnets' net moments 14% too large on average, and gave moments to 13 of 22 that have no magnetic order. Its competing phases and elements may have used any of our builds. Put on one zero, their energies agreed within 0.13 meV per atom in nine of ten, but about one magnetic run in fifty ended in another state."}, "notes": ["The moments are spins alone, and a site's is that within a sphere whose radius is about 0.4 of its atom's shortest bond.", "A label such as Ni1 counts that element's sites, in the structure's order.", "Moments that are too large can reverse the polarisation's sign, as they do in iron.", "In our tests r²SCAN made most magnetic metals' net moments too large, a few by over half. A weak moment can be several times too large, and even a large one may not be real."], "caution": "Some of these results are doubtful; see the notes after them.", "structure": {"cell": {"a": 3.509, "c": 17.503}, "sites": [["Ni", "1a", 0, 0, 0], ["Ni", "2e", 0, 0.5, 0.5], ["Ni", "2g", 0, 0, 0.2013], ["Ni", "2g", 0, 0, 0.4006], ["Ni", "4i", 0, 0.5, 0.1018], ["Ni", "4i", 0, 0.5, 0.3009], ["Cu", "2h", 0.5, 0.5, 0.2015], ["Cu", "2h", 0.5, 0.5, 0.4003], ["Ga", "1c", 0.5, 0.5, 0]], "relaxed_in": "r²SCAN", "starting_structure": "a calculated one from the Materials Project"}, "values": {"magnetic_order": "ferromagnetic", "kind_of_order_is_decided_in_this_method": true, "net_moment_μB_per_formula_unit": 7.9, "magnetisation_T": 0.43, "site_moments_μB": {"Ni1": 0.41, "Ni2": 0.62, "Ni3": 0.6, "Ni4": 0.64, "Ni5": 0.5, "Ni6": 0.62, "Cu1": 0.04}, "spin_polarisation_at_fermi_level_percent": -59, "list_of_orders": [{"order": "parallel spins", "energy_meV_per_magnetic_atom": 0}, {"order": "spins opposed in none of the Ni2–Ni4 pairs at 2.47 Å, all of the Ni3–Ni5 pairs at 2.47 Å, none of the Ni3–Ni6 pairs at 2.47 Å, none of the Ni4–Ni6 pairs at 2.47 Å and all of the Ni1–Ni3 pairs at 3.52 Å", "energy_meV_per_magnetic_atom": 15.5}, {"order": "spins opposed in none of the Ni2–Ni4 pairs at 2.47 Å, none of the Ni3–Ni5 pairs at 2.47 Å, none of the Ni3–Ni6 pairs at 2.47 Å, all of the Ni4–Ni6 pairs at 2.47 Å and none of the Ni1–Ni3 pairs at 3.52 Å", "energy_meV_per_magnetic_atom": 17.7}]}, "ground_state": {"method": "r²SCAN", "program": "dft", "energy_above_hull_meV_per_atom": 47}, "notes_on_the_results": {"notes": ["By their coarse meshes of k-points, the list's energies can be several meV off.", "The polarisation is averaged over about 0.1 eV, and is negative since it favours the minority spin.", "This is the lowest state found from 45 collinear starts. The list's distances and energies, per Ni, are from rougher runs with fewer k-points, on the structure relaxed from parallel spins. With the two compared states relaxed and with the full k-points, the best other state (spins opposed in none of the Ni2–Ni4 pairs at 2.47 Å, none of Ni3–Ni6 at 2.47 Å, none of Ni4–Ni6 at 2.47 Å and all of Ni1–Ni3 at 3.52 Å) lies 14.8 meV per Ni higher. The list leaves out further states, from +18.5 up."]}}